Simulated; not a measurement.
{"formula": "AgCuIn2S4", "space_group": "I-42m", "property": "Seebeck coefficient against doping and temperature", "of": {"carriers": "electrons"}, "method": {"name": "Boltzmann equation at a constant relaxation time, on r²SCAN's bands with spin–orbit coupling", "program": "The DFT code and BoltzTraP2 26.3.1", "known_error": "In our tests on 18 doped crystals with gaps under 1 eV in r²SCAN, it missed 76 measured coefficients by 24 μV/K in the median, and nine in ten by under 100."}, "notes": ["BoltzTraP2 interpolated the bands from 122 k-points that symmetry leaves distinct, and misses further points near the edges by about 2 meV.", "The undoped values hang on the gap, and the coefficient above all on the assumption that electrons and holes have the same relaxation time. At 300 K they hold only for a perfect crystal, since a real one's defects can outnumber so few carriers.", "Each mass is that of one parabolic band with as many electrons and the same conductivity or Seebeck coefficient. Those are of the electrons alone, and count the undoped crystal's own among them.", "The values without an axis are for grains of all orientations side by side.", "While one sign of carrier conducts, the coefficient depends on how the relaxation time changes with energy, and not on its length. The second set of values has scattering in proportion to the density of states, which in doped crystals missed measurements by more, nearly always falling short, and sometimes had the wrong sign.", "Doping only moves the Fermi level in the static crystal's bands, which is crude at 10²¹ per cm³. Phonon drag and polarons are left out, and whether the crystal can be so doped or so heated isn't calculated.", "The remaining notes are on the crystal's structure and ground state.", "r²SCAN puts Cu's and Ag's filled d levels too high, so such a compound's gap is typically 0.6 to 1.1 eV too narrow, and can close."], "caution": "Some of these results are doubtful; see the notes after them.", "structure": {"cell": {"a": 5.681, "c": 11.296}, "sites": [["Ag", "2a", 0, 0, 0], ["Cu", "2b", 0, 0, 0.5], ["In", "4d", 0, 0.5, 0.25], ["S", "8i", 0.2316, 0.2316, 0.3803]], "relaxed_in": "r²SCAN", "starting_structure": "a calculated one from the Alexandria database"}, "values": {"net_doping_per_cm3": [1e+18, 1e+19, 1e+20, 1e+21], "seebeck_coefficient_microvolt_per_K": {"300 K": [-200, -72, -26, null], "600 K": [-213, -135, -52, null], "900 K": [-139, -154, -78, null]}, "seebeck_coefficient_with_scattering_by_density_of_states_microvolt_per_K": {"300 K": [-140, -26, -2, null], "600 K": [-184, -67, -6, null], "900 K": [-135, -94, -12, null]}, "seebeck_coefficient_by_axis_microvolt_per_K": {"a": {"300 K": [-199, -71, -26, null], "600 K": [-211, -133, -52, null], "900 K": [-135, -152, -78, null]}, "c": {"300 K": [-202, -74, -26, null], "600 K": [-219, -137, -52, null], "900 K": [-147, -158, -78, null]}}, "conductivity_over_relaxation_time_1e18_per_ohm_m_s": {"300 K": [0.25, 1.9, 11, null], "600 K": [0.36, 1.8, 11, null], "900 K": [1.2, 1.9, 10, null]}, "conductivity_over_relaxation_time_by_axis_1e18_per_ohm_m_s": {"a": {"300 K": [0.26, 2.0, 11, null], "600 K": [0.37, 1.8, 11, null], "900 K": [1.2, 2.0, 10, null]}, "c": {"300 K": [0.22, 1.8, 10, null], "600 K": [0.33, 1.6, 10, null], "900 K": [1.1, 1.8, 9.8, null]}}, "undoped_seebeck_coefficient_microvolt_per_K": {"300 K": -393, "600 K": -190, "900 K": -132}, "undoped_seebeck_coefficient_with_scattering_by_density_of_states_microvolt_per_K": {"300 K": -467, "600 K": -216, "900 K": -140}, "undoped_seebeck_coefficient_by_axis_microvolt_per_K": {"a": {"300 K": -387, "600 K": -187, "900 K": -128}, "c": {"300 K": -407, "600 K": -198, "900 K": -141}}, "undoped_conductivity_over_relaxation_time_1e18_per_ohm_m_s": {"300 K": 0.0051, "600 K": 0.25, "900 K": 1.1}, "undoped_conductivity_over_relaxation_time_by_axis_1e18_per_ohm_m_s": {"a": {"300 K": 0.0054, "600 K": 0.26, "900 K": 1.2}, "c": {"300 K": 0.0045, "600 K": 0.23, "900 K": 1.0}}, "undoped_carriers_of_each_sign_per_cm3": {"300 K": 1.8e+16, "600 K": 1.1e+18, "900 K": 6.1e+18}, "fermi_level_above_the_conduction_band_bottom_eV": {"300 K": [0.02, 0.14, 0.45, null], "600 K": [-0.01, 0.12, 0.44, null], "900 K": [0.04, 0.1, 0.42, null]}, "conductivity_mass_in_electron_masses": {"300 K": [0.11, 0.15, 0.26, null], "600 K": [0.14, 0.16, 0.27, null], "900 K": [0.17, 0.18, 0.28, null]}, "seebeck_mass_in_electron_masses": {"300 K": [0.096, 0.11, 0.18, null], "600 K": [0.11, 0.12, 0.19, null], "900 K": [0.13, 0.14, 0.19, null]}, "highest_power_factor_over_relaxation_time_1e10_W_per_m_K2_s": {"300 K": 1.1, "600 K": 3.2, "900 K": 6.2}, "doping_at_that_power_factor_per_cm3": {"300 K": 3e+18, "600 K": 1e+19, "900 K": 6e+19}, "seebeck_coefficient_at_that_power_factor_microvolt_per_K": {"300 K": -135, "600 K": -115, "900 K": -94}, "with_a_coefficient_of_at_least_100_microvolt_per_K": {"highest_power_factor_over_relaxation_time_1e10_W_per_m_K2_s": {"900 K": 6.2}, "doping_at_that_power_factor_per_cm3": {"900 K": 5e+19}, "seebeck_coefficient_at_that_power_factor_microvolt_per_K": {"900 K": -101}}, "gap_of_these_bands_eV": 0.29}, "ground_state": {"method": "r²SCAN", "program": "dft", "energy_above_hull_meV_per_atom": 6, "magnetic_order": "none"}, "notes_on_the_results": {"notes": ["The undoped crystal's own electrons and holes change the coefficient by 10 μV/K or more up to 10¹⁸ per cm³ at 600 K and up to 10¹⁹ at 900 K, and the second set's often at heavier doping and lower temperature too. Those values hang on the gap, and on giving electrons and holes the same relaxation time. r²SCAN usually makes a gap too narrow. HSE06 gives these bands a gap of 1.09 eV.", "The bands have a gap of 0.29 eV, against a gap of 0.31 eV without spin–orbit coupling.", "Within 0.3 eV of their bottom, the conduction bands have minima at Γ (one valley).", "A null Seebeck coefficient at one doping is where the Fermi level would lie over 0.5 eV beyond the gap, which wasn't calculated.", "The highest power factor is sought among the dopings of 10¹⁷ to 10²¹ per cm³ that give the coefficient the carriers' own sign, and leave the Fermi level within 0.5 eV of the gap. At 900 K its coefficient is under 100 μV/K in size, so the carriers' own conduction of heat would leave a poor thermoelectric."]}, "run_times": {"this_property": ["r²SCAN+SOC single point with band energies, 4 runs (8 atoms, 5×5×5 k-mesh): from 9 s (bands at 12 k-points) to 13 s (bands at 70 k-points) on 16 vCPUs (AMD EPYC), summing to 47 s.", "BoltzTraP2, band interpolation and Boltzmann transport (8 atoms, 10 bands, 122 irreducible k-points): 8 s on 4 vCPUs (AMD EPYC).", "BoltzTraP2, band interpolation and search for valleys (8 atoms, 10 bands, 122 irreducible k-points): 9 s on 4 vCPUs (AMD EPYC).", "Together these used 14 vCPU-minutes."]}}